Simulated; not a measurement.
{"formula": "Cs2PdIrO4", "space_group": "Amm2", "property": "effective masses", "method": {"name": "r²SCAN without spin–orbit coupling or phonons, as the bare bands' conductivity masses, averaged over each edge's carriers at 300 K", "program": "The DFT code and BoltzTraP2 26.3.1"}, "notes": ["A carrier's mass is the harmonic mean over directions.", "The distance to the next band is the least at one k-point, among the states within 0.1 eV of the edge.", "Spin–orbit coupling on its heavy atoms can change the masses markedly.", "The moments are held in their order, which a real crystal may have lost at 300 K. Another order, even of nearly the same energy, can halve or double a heavy mass.", "Values are capped at 50 mₑ. A heavier mass is only rough, and the interpolation's noise can make it far too light.", "The remaining notes are on the crystal's structure and ground state.", "With spin–orbit coupling a gap in r²SCAN is usually too narrow, so it needn't be nearer the real one than the gap without.", "The magnetic orders were compared without spin–orbit coupling, which is strong on Ir, and can change which is lowest.", "r²SCAN can choose the wrong magnetic order, or give one to a crystal that really has none."], "caution": "Some of these results are doubtful; see the notes after them.", "values": {"electron_mass_mₑ": "over 50", "electron_masses_by_direction_mₑ": {"along b": "over 50", "along c": "over 50", "along a": "over 50"}, "electron_density_of_states_mass_mₑ": 28, "effective_density_of_conduction_states_at_300_K_per_cm3": 3.6e+21, "distance_to_the_next_conduction_band_of_its_spin_eV": 0.02, "hole_mass_mₑ": 3.3, "hole_masses_by_direction_mₑ": {"along a": 1.1, "along b": 45, "along c": "over 50"}, "hole_density_of_states_mass_mₑ": 11, "effective_density_of_valence_states_at_300_K_per_cm3": 9.3e+20, "distance_to_the_next_valence_band_of_its_spin_eV": 0.0}, "structure": {"cell": {"a": 5.887, "b": 5.368, "c": 12.422}, "sites": [["Cs", "2a", 0, 0, 0], ["Cs", "2b", 0.5, 0, 0.3705], ["Pd", "2a", 0, 0, 0.6865], ["Ir", "2b", 0.5, 0, 0.6815], ["O", "4c", 0.2572, 0, 0.5794], ["O", "4c", 0.2657, 0, 0.7887]], "relaxed_in": "r²SCAN", "starting_structure": "a calculated one from the Open Quantum Materials Database"}, "ground_state": {"method": "r²SCAN", "program": "dft", "energy_above_hull_meV_per_atom": 26, "magnetic_order": "antiferromagnetic"}, "notes_on_the_results": {"notes": ["Electrons: 130 mₑ along b, 210 along c and 240 along a, with a harmonic mean of 180. Their density-of-states mass, with all bands and valleys, is 27.5 mₑ. At the edge's own wavevector, the next band of its spin lies 0.05 eV higher. Among the states within 0.1 eV of the edge, that vertical distance falls to about 0.02 eV.", "Holes: 1.13 mₑ along a, 45.1 along b and 690 along c, with a harmonic mean of 3.30. Their density-of-states mass, with all bands and valleys, is 11.1 mₑ. At the edge's own wavevector, the next band of its spin lies 0.08 eV lower. Among the states within 0.1 eV of the edge, that vertical distance falls to zero.", "HSE06 puts a band edge in another valley, so the masses may differ from these.", "The gap of these bands, 1.35 eV, is well under HSE06's, 2.57, so their edges may be other states than the real ones, or have other shapes.", "The magnetic cell is twice as large as the crystal's primitive cell. That folds the bands, so the next band can be the same one, brought from another wavevector.", "The remaining notes are on the crystal's structure and ground state.", "Without a U, the gap in r²SCAN of a compound with moments on an open d shell can be several times too narrow."], "on_the_method": {"known_error": "We have no test on magnets or on bands as narrow as its electrons' and holes', whose masses depend strongly on the functional, and whose real carriers often hop as small polarons."}}, "run_times": {"this_property": ["r²SCAN single point with band energies, 6 runs (16 atoms, 108 k-points, spin-polarised): from 37 s (bands at 1 k-point) to 3.7 min (bands at 320 k-points) on 16 vCPUs (Intel Xeon), summing to 12 min.", "BoltzTraP2, band interpolation and Boltzmann transport (16 atoms, 12 bands, 450 irreducible k-points): 6 s on 4 vCPUs (Intel Xeon).", "Together these used 3.3 vCPU-hours."]}}